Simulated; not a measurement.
{"formula": "Co3ZnGa2", "space_group": "P4/mmm", "property": "surface energy and work function", "of": {"face": "(0 0 1)", "termination": "half a plane of Zn, with Co at 1.44 Å beneath it as cut"}, "method": {"name": "r²SCAN on a slab", "program": "dft", "known_error": "In our r²SCAN tests on four faces of Fe and Ni, work functions were 0.25 to 1.0 eV too low, and Fe's mean surface energy matched measurement; other magnets' are untested."}, "notes": ["The slab was started in the crystal's magnetic order, and no other was tried at the face.", "The surface stress is rough: in our test on one face of a metal, it went from 0.8 to 1.9 N/m with the mesh and the thickness.", "The moments are sizes, for each element's outermost atoms, however deep those lie. Each is within a sphere whose radius is about 0.4 of its atom's shortest bond, so a change in that bond at the face changes the value by that alone.", "The cut leaves half of one plane on each side, and a face that ends in a whole plane can have very different values.", "The cut breaks 48.1 Co–Zn (2.50 Å), 12.0 Co–Co (2.88 Å), 12.0 Zn–Ga (2.79 Å) and 6.0 Zn–Zn (2.82 Å) bonds per nm², for the two new faces together.", "The slab is bare and stoichiometric. A learned potential (PET-OMat) chose its cut and starting positions, from which r²SCAN relaxed it. A reconstruction may have been missed, and no other thickness was tried.", "The remaining notes are on the crystal's structure and ground state.", "r²SCAN puts the magnetic metals Cr, Fe and Co too low in energy beside many of their compounds, so one that has been made can seem unstable, most of all where that element is among its competing phases.", "r²SCAN can give a metal moments that are too large, or that the real one lacks, and can choose the wrong order."], "caution": "The crystal's structure or ground state is in some doubt; see the notes after the results.", "structure": {"cell": {"a": 2.885, "c": 8.445}, "sites": [["Co", "1a", 0, 0, 0], ["Co", "2g", 0, 0, 0.3293], ["Zn", "1d", 0.5, 0.5, 0.5], ["Ga", "2h", 0.5, 0.5, 0.1691]], "relaxed_in": "r²SCAN", "starting_structure": "a calculated one from the Alexandria database", "slab": {"atoms": 48, "thickness_A": 16.9, "surface_cell": {"a": 2.95, "b": 11.26, "gamma": 90.0}}}, "values": {"surface_energy_J_per_m2": 2.06, "work_function_eV": 3.96, "tensile_surface_stress_averaged_over_directions_N_per_m": 2.3, "outer_atoms_move_out_from_slab_middle_A": {"Zn": -0.09}, "moment_within_spheres_of_topmost_atoms_μB": {"Co": {"least": 0.9, "greatest": 1.73}}, "their_moment_within_spheres_in_the_crystal_μB": {"Co": 1.04}}, "ground_state": {"method": "r²SCAN", "program": "dft", "energy_above_hull_meV_per_atom": 33, "magnetic_order": "antiferromagnetic"}, "notes_on_the_results": {"notes": ["Another cut of this face gives 1.91 J/m², as the mean of its two sides.", "The remaining notes are on the crystal's structure and ground state.", "In its magnetic order, a distortion strains the crystal by up to 2.4%, which is averaged out in the structure that is given."]}, "run_times": {"this_property": ["The learned potential PET-OMat, first guess at the structure, which DFT may not use (12 atoms): 16 s on 4 vCPUs (Intel Xeon).", "The learned potential PET-OMat, screening and relaxations of candidate slabs, 3 runs (at most 96 atoms): from 46 s (1 face) to 2.4 min (11 faces) on 16 vCPUs, summing to 4.0 min.", "r²SCAN relaxation in a fixed cell, 5 runs (spin-polarised, cell with vacuum): from 58 s (24 atoms, 91 k-points, 5 steps) to 11 min (48 atoms, 49 k-points, 7 steps) on 16 vCPUs, summing to 22 min.", "r²SCAN single point, 9 runs (spin-polarised): from 30 s (12 atoms, 2,200 k-points) to 4.5 min (72 atoms, 49 k-points, cell with vacuum) on 16 vCPUs (AMD EPYC), summing to 19 min.", "Together these used 12 vCPU-hours.", "These runs were for 5 cuts of its faces together."]}}